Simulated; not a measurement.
{"formula": "Y4AuPTe2", "space_group": "P2/m", "property": "optical response and colour of a metal", "method": {"name": "r²SCAN+rVV10", "program": "dft", "known_error": "In our tests on 21 metals, its reflectance near 633 nm missed the measured one by 4 percentage points in the median, but by 19 to 28 in copper, TiN and AuAl₂, and in an earlier test by 38 in VN."}, "notes": ["The spectrum is that of independent particles, without local fields or spin–orbit coupling. The free electrons' damping isn't calculated, but taken as 0.1 eV. The transitions between bands are smeared by 0.1 eV, and their lifetimes, which would smooth peaks and dips, are left out.", "A reflectance is a flat surface's at normal incidence, and the colour is that of its mirror reflection in daylight. They and ε are means over polarisations. The film is free-standing and has that mean ε, and the sunlight is AM1.5G. The sphere is far smaller than the wavelength, and a value for a range is a mean over photon energy. The dip is the lowest clear local minimum from 390 to 750 nm, and its place is only rough.", "The lowest plasmon is taken as the first energy at which ε₁ rises through zero with an ε₂ under 2, or under 5 if that zero is sharp. The strongest peak of energy loss can lie far higher. Over 8 eV ε₁ often grazes zero, so the plasmon can be many eV wide, and another zero could have counted. Its energy hasn't been tested against measurement."], "values": {"unscreened_plasma_energy_of_free_electrons_eV": 2.6, "least_unscreened_plasma_energy_over_polarisations_eV": 2.42, "polarisation_of_plasmon_and_onset": "in the direction in which the crystal conducts best", "lowest_plasmon_eV": 15.36, "interband_onset_eV": null, "reflectance_percent": {"450 nm": 32, "550 nm": 24, "633 nm": 22, "650 nm": 23}, "permittivity_at_633_nm": {"ε1": 3.4, "ε2": 4.4}, "dip_in_reflectance": {"wavelength_nm": 620, "reflectance_percent": 22}, "interband_ε2": {"0.5 eV": 47, "0.75 eV": 28, "1 eV": 17, "1.25 eV": 11, "1.5 eV": 6.8, "2 eV": 4.3, "3 eV": 8.9, "5 eV": 8.9}, "colour_CIELAB": {"L*": 56, "a*": 1, "b*": -11, "C*": 11}, "sunlight_absorbed_by_an_opaque_piece_percent": 59, "daylight_through_a_10_nm_film_percent": 61, "width_of_hyperbolic_range_eV": 0.0, "absorption_of_a_small_sphere_in_water_um2_per_um3": {"400 to 700 nm": 13, "700 to 1350 nm": 15}, "mean_interband_ε2_from_800_to_2500_nm": 20}, "structure": {"cell": {"a": 7.376, "b": 4.123, "c": 7.39, "beta": 108.48}, "sites": [["Y", "2m", 0.2174, 0, 0.7306], ["Y", "2n", 0.2202, 0.5, 0.2466], ["Au", "1a", 0, 0, 0], ["P", "1f", 0, 0.5, 0.5], ["Te", "1e", 0.5, 0.5, 0], ["Te", "1g", 0.5, 0, 0.5]], "relaxed_in": "r²SCAN+rVV10", "starting_structure": "a calculated one from the Alexandria database"}, "ground_state": {"method": "r²SCAN+rVV10", "program": "dft", "energy_above_hull_meV_per_atom": 73, "magnetic_order": "none"}, "notes_on_the_results": {"notes": ["The free electrons' plasma energy is 2.60 eV (2.8 perpendicular to the bc plane, 2.5 along b and 2.4 along c). The plasmon is given for light polarised in the direction in which the crystal conducts best. That polarisation's ε₁ first rises through zero at 1.59 eV, but with an ε₂ of 5.0 that is too damped to count as a plasmon. With such a loss a zero counts only if its width is under a fifth of its energy, and this one's width is 0.80 eV. The lowest zero that is sharp, or has little loss, is the plasmon at 15.36 eV.", "Up to 8 eV, the mean ε₂ of the transitions between bands has a local peak of 9.4 at 3.8 eV. For light polarised in the direction in which the crystal conducts best, the ε₂ of the transitions between bands is already over 1 at 0.3 eV, the lowest energy that is looked at, so no onset is given. A clear window, in which it stays under 1 just above the plasmon, is looked for only where the plasmon lies under 5 eV.", "At 633 nm, depending on the polarisation, the reflectance runs from 20 to 26%, a contrast of 6 points.", "Between 0.5 and 5 eV, a small sphere of it in water absorbs with its most prominent peak at 1.67 eV, where its cross-section for each volume is 23 μm² per μm³ and ε is −2.5 + 5.4i for the polarisation that absorbs most. By 5 eV that cross-section has risen further, to 39. The sphere's plasmon needs ε₁ near −3.5 and a small ε₂.", "From 5.51 eV to 6.04 eV, ε₁ is negative for one polarisation and positive for another, and that is the widest of several such stretches. But to count as hyperbolic it has to be larger in size than ε₂ in both, and no such range is 0.05 eV wide. Within that stretch it comes nearest at 5.72 eV, where ε is −0.95 + 9.0i at 23° from c and 1.6 + 9.4i at 41° from a."]}, "run_times": {"this_property": ["r²SCAN+rVV10 single point with independent-particle optics (8 atoms, 294 k-points, 147-point k-mesh for the optics, 130 bands, k·p interpolation between the k-points): 55 s on 16 vCPUs (Intel Xeon)."]}}